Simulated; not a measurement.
{"formula": "Rb2KInF6", "space_group": "Fm-3m", "property": "orbital make-up of the electronic states", "method": {"name": "r²SCAN, with Löwdin's projections of the states", "program": "our DFT code", "known_error": "In our tests on 61 crystals, our DFT code and VASP agreed within 0.05 eV on a centre and 1 point on a share nine times in ten, but another choice of orbitals often changes a share by 10 to 60% of itself, and typically moves a centre by 0.1 eV, or by 0.3 for an early metal's d and 0.7 for a metal's p."}, "notes": ["Our DFT code projects the states on free atoms' orbitals, made orthogonal by Löwdin's method, and our own script averages over energy, so counts and shares are approximate.", "A shell's centre is the mean energy of the middle 80% of its filled states, over all its element's atoms, and its marks are the means around their 10% and 90% points. Its count includes its share of the bonds, so a formally empty shell has one too.", "What a shell has below the lowest energy that is counted, as in the 2s bands of N, O and F, is left out, so its count can be short.", "Energies are from the valence-band top, and states are counted down to −12 eV, or −17 for Rb 4p, K 3p and In 5s. A shell may have gaps between its marks, so its centre is a mean and needn't be a level. Weight in a distant band can pull a mark far out, and the centre too.", "The shares of the highest filled and the lowest empty state are means over any states that are degenerate with them. Those within 0.3 eV can differ, since a flatter band nearby can outweigh that state.", "These states are calculated without spin–orbit coupling, which would split In 5p and Rb 4p.", "The remaining notes are on the crystal's structure and ground state.", "A real form can lie above another if it is made at high pressure or temperature. DFT can also misrank two forms, as r²SCAN puts rutile above anatase, and hcp Co above bcc.", "The gap of a halide in r²SCAN is typically 25 to 35% too narrow, by our tests."], "caution": "Some of these results are doubtful; see the notes after them.", "values": {"filled_shells": {"Rb 4p": {"electrons_per_atom": 6.0, "centre_eV": -7.31, "lower_mark_eV": -7.4, "upper_mark_eV": -7.3}, "K 3p": {"electrons_per_atom": 6.0, "centre_eV": -8.77, "lower_mark_eV": -8.8, "upper_mark_eV": -8.5}, "In 5s": {"electrons_per_atom": 0.4, "centre_eV": -3.39, "lower_mark_eV": -3.5, "upper_mark_eV": -3.3}, "In 5p": {"electrons_per_atom": 0.5, "centre_eV": -1.86, "lower_mark_eV": -3.9, "upper_mark_eV": -1.5}, "F 2p": {"electrons_per_atom": 5.7, "centre_eV": -0.8, "lower_mark_eV": -2.2, "upper_mark_eV": -0.2}}, "shares_within_0.3_eV_of_the_valence_band_top_percent": {"F 2p": 96, "the rest": 4}, "shares_within_0.3_eV_of_the_conduction_band_bottom_percent": {"In 5s": 16, "F 2p": 8, "the rest": 76}, "shares_of_the_highest_filled_state_percent": {"F 2p": 93, "the rest": 7}, "shares_of_the_lowest_empty_state_percent": {"In 5s": 14, "F 2p": 6, "the rest": 80}}, "structure": {"cell": {"a": 9.121}, "sites": [["Rb", "8c", 0.25, 0.25, 0.25], ["K", "4a", 0, 0, 0], ["In", "4b", 0.5, 0.5, 0.5], ["F", "24e", 0.2729, 0, 0]], "relaxed_in": "r²SCAN", "starting_structure": "a measured one from the Crystallography Open Database"}, "ground_state": {"method": "r²SCAN", "program": "our DFT code", "energy_above_hull_meV_per_atom": 15, "magnetic_order": "none"}, "notes_on_the_results": {"notes": ["The highest energy at which Rb 4p holds most of the states is −7.19 eV, and the next band begins 3.60 eV above that. The highest energy at which K 3p holds most of the states is −8.69 eV, and the next band begins 1.25 eV above that.", "The rest of the states lies in shells that aren't named, such as most elements' outer s, or in no orbital, as between the atoms. At the conduction-band bottom it is so large that the named shells are a poor description. Most metals' empty p shells aren't projected on, so their neighbours' counts and shares take in part of that weight.", "The remaining notes are on the crystal's structure and ground state.", "The crystal lies 15 meV per atom above another structure of this formula, a measured one (COD 1529484) in space group P2_1/c."]}, "run_times": {"this_property": ["Our DFT code, r²SCAN single point with density of states (10 atoms, 5×5×5 k-mesh, 11×11×11 k-mesh for the density of states): 6 s on 16 vCPUs (AMD EPYC)."]}}